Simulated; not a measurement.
{"formula": "C16H10O10Zn2", "space_group": "P-1", "property": "spin–orbit splittings at the band edges", "method": {"name": "r²SCAN with spin–orbit coupling", "program": "dft", "known_error": "In our tests on 11 semiconductors with no atom heavier than tellurium, r²SCAN's split-off energies were typically 5% under the measured ones (in Carrier and Wei, arXiv:cond-mat/0403409), while its gaps are usually too narrow, and its spin splittings have had only one test against measurement (Sakano et al., arXiv:1205.3005)."}, "notes": ["The bands, and so the gap, were made self-consistent with spin–orbit coupling, with no atom moved.", "The crystal has an inversion, which with time reversal keeps every level twofold, so no band's spins are split.", "Coordinates of k are in the reciprocal axes of the conventional cell.", "The remaining notes are on the crystal's structure and ground state.", "The gap in r²SCAN+rVV10 is typically 20 to 30% too narrow, by our tests."], "structure": {"cell": {"a": 4.753, "b": 6.597, "c": 11.752, "alpha": 83.16, "beta": 86.19, "gamma": 85.34}, "sites": [["Zn", "2i", 0.0562, 0.2578, 0.1378], ["H", "2i", 0.0635, 0.7904, 0.0626], ["H", "2i", 0.1223, 0.1563, 0.4678], ["H", "2i", 0.1426, 0.7002, 0.6348], ["H", "2i", 0.2811, 0.2008, 0.9397], ["H", "2i", 0.4397, 0.9751, 0.6071], ["C", "2i", 0.0995, 0.4442, 0.5404], ["C", "2i", 0.1924, 0.2387, 0.5338], ["C", "2i", 0.2028, 0.5404, 0.6273], ["C", "2i", 0.3529, 0.8939, 0.2135], ["C", "2i", 0.375, 0.1352, 0.6117], ["C", "2i", 0.3839, 0.4373, 0.7062], ["C", "2i", 0.4721, 0.2309, 0.6992], ["C", "2i", 0.498, 0.4414, 0.2114], ["O", "2i", 0.0967, 0.2585, 0.9722], ["O", "2i", 0.1736, 0.0287, 0.25], ["O", "2i", 0.2376, 0.4748, 0.1965], ["O", "2i", 0.352, 0.6973, 0.8348], ["O", "2i", 0.3928, 0.8675, 0.1093]], "relaxed_in": "r²SCAN+rVV10", "starting_structure": "a measured one from the Crystallography Open Database"}, "values": {"r²SCAN_gap_without_the_coupling_eV": 2.87, "r²SCAN_gap_with_the_coupling_eV": 2.87, "valence_top_at": "zone-boundary point k = (0.5, 0.5, 0)", "conduction_bottom_at": "zone-boundary point k = (0.5, 0.5, 0.5)", "valence_spin_splitting_meV": 0, "valence_spin_splitting_coefficient_α_eV_Å": 0, "conduction_spin_splitting_meV": 0, "conduction_spin_splitting_coefficient_α_eV_Å": 0}, "ground_state": {"method": "r²SCAN+rVV10", "program": "dft", "energy_above_hull_meV_per_atom": 158, "magnetic_order": "none"}, "notes_on_the_results": {"notes": ["Without the coupling, neither edge is a threefold level that lies clear of the other bands, so no split-off energy is given.", "The remaining notes are on the crystal's structure and ground state.", "Its volume ends 6% smaller than in the measured structure from which it began. The calculation leaves out thermal and zero-point expansion."]}, "run_times": {"this_property": ["r²SCAN single point, 2 runs (38 atoms): 7 s (30 k-points) and 17 s (120 k-points) on 16 vCPUs (AMD EPYC).", "r²SCAN single point with band energies, 3 runs (38 atoms, 30 k-points): from 10 s (bands at 15 k-points) to 20 s (bands at 132 k-points) on 16 vCPUs (AMD EPYC), summing to 42 s.", "r²SCAN+SOC single point with band energies (38 atoms, 30 k-points, with a search for the band edges over many further k-points): 29 s on 16 vCPUs (AMD EPYC).", "Together these used 25 vCPU-minutes."]}}